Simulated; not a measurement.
{"formula": "MgZrCu2", "space_group": "Fm-3m", "property": "plasma frequency and Fermi velocity", "method": {"name": "r²SCAN", "program": "The DFT code and BoltzTraP2 26.3.1", "known_error": "In our tests on 28 metals, its plasma frequencies missed the measured ones by 13% in the median and were mostly too high, most of all in the magnets Fe and FeSn, at 1.7 and 2.6 times the measured."}, "notes": ["BoltzTraP2 interpolated the bands from 120 irreducible k-points. The sums over the Fermi surface are at 300 K, without spin–orbit coupling. The plasma frequency is Drude's, unscreened. All electrons are taken to have one mean free path λ, which isn't calculated. Correlations that make electrons heavier are left out."], "values": {"plasma_frequency_eV": 4.38, "rms_fermi_velocity_1e5_m_per_s": 5.42, "resistivity_times_mean_free_path_1e-16_ohm_m2": 14.5}, "structure": {"cell": {"a": 6.347}, "sites": [["Mg", "4a", 0, 0, 0], ["Zr", "4b", 0.5, 0.5, 0.5], ["Cu", "8c", 0.25, 0.25, 0.25]], "relaxed_in": "r²SCAN", "starting_structure": "a calculated one from the Open Quantum Materials Database"}, "ground_state": {"method": "r²SCAN", "program": "dft", "energy_above_hull_meV_per_atom": 0, "magnetic_order": "none"}, "notes_on_the_results": {"notes": ["On their own k-mesh, these sums have 0.40 states per eV and atom at the Fermi level."]}, "run_times": {"this_property": ["r²SCAN single point with band energies, 3 runs (4 atoms, 9×9×9 k-mesh): from 6 s (bands at 56 k-points) to 13 s (bands at 320 k-points) on 4 vCPUs (AMD EPYC), summing to 27 s.", "BoltzTraP2, band interpolation and Boltzmann transport, 2 runs (4 atoms, 3 bands): 7 s (56 irreducible k-points) and 8 s (120 irreducible k-points) on 4 vCPUs (AMD EPYC).", "Together these used 2.8 vCPU-minutes."]}}